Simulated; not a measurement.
{"formula": "BiB2O4F", "space_group": "P3_2", "property": "point defect", "of": {"defect": "Bi vacancy"}, "method": {"name": "HSE06 supercell at one k-point, with the atoms held where r²SCAN left them after a search in PBEsol, and corrected for its size", "program": "VASP 6.6.1, with our DFT code for the band gap and the permittivities, and pydefect 0.10.1 for the correction", "known_error": "This sort of defect wasn't checked systematically, but donors' levels deeper than 0.1 eV were 0.3 eV from measured ones on average, and anion vacancies' 0.5 eV; it binds localised holes less deeply than our study in r²SCAN, by up to 2 eV in the widest gaps."}, "notes": ["Charges from +3 to −3 were calculated, in a supercell of 72 atoms whose images lie 9.3 Å apart. There, at one mean-value k-point, away from Γ, VASP relaxed 62 defect structures with PBEsol, and then, with r²SCAN, the best at each charge that the defect held. A relaxation stops, often at its first step in the second functional, once it is predicted to gain under 4 meV more in the first or 8 meV in the second, and that gain is counted. One that runs out of steps may have up to 50 meV left. The size correction (after Kumagai and Oba) uses a static permittivity of 12.3 to 14.9 by axis.", "At a charge of −1 or above, the vacancy's holes can bond the anions around it in many ways. So further starting structures brought those anions together, or moved one towards the empty site. The most promising new structures, if any, were also relaxed in r²SCAN, and count where it finds them clearly lower. A still lower one isn't ruled out.", "Only the nearest neighbours are listed, so longer bonds may be left out.", "The remaining notes are on the crystal's structure and ground state.", "With spin–orbit coupling a gap in r²SCAN is usually too narrow, so it needn't be nearer the real one than the gap without."], "caution": "Some of these results are doubtful; see the notes after them.", "structure": {"cell": {"a": 6.722, "c": 6.47}, "sites": [["Bi", "3a", 0.0393, 0.4331, 0], ["B", "3a", 0.017, 0.3965, 0.4506], ["B", "3a", 0.0237, 0.9035, 0.0018], ["O", "3a", 0.0375, 0.0946, 0.886], ["O", "3a", 0.149, 0.5914, 0.3149], ["O", "3a", 0.1529, 0.3528, 0.6007], ["O", "3a", 0.3108, 0.1089, 0.6404], ["F", "3a", 0.5763, 0.1445, 0.9025]], "relaxed_in": "r²SCAN", "starting_structure": "a measured one from the Crystallography Open Database"}, "values": {"host_band_gap_eV": 5.95, "stable_charges": [2, 1, 0, -1, -3], "transition_levels": [{"charges": "+2/+1", "above_valence_band_eV": 0.91, "below_conduction_band_eV": 5.04}, {"charges": "+1/0", "above_valence_band_eV": 1.58, "below_conduction_band_eV": 4.37}, {"charges": "0/-1", "above_valence_band_eV": 1.79, "below_conduction_band_eV": 4.16}, {"charges": "-1/-3", "above_valence_band_eV": 2.03, "below_conduction_band_eV": 3.92}]}, "ground_state": {"method": "r²SCAN", "program": "our DFT code", "energy_above_hull_meV_per_atom": 0, "magnetic_order": "none"}, "notes_on_the_results": {"notes": ["VASP then ran HSE06 on six of the defect's structures and on the perfect cell, with the atoms held. Those are the states that were stable in r²SCAN or might become so, and the hybrid hasn't tested any other charge. The valence-band top is the perfect cell's highest level, moved by r²SCAN's step from its k-point to the true top, and the gap of 6.0 eV is HSE06's by our DFT code. These values leave out spin–orbit coupling, which narrows the ground state's gap by 0.91 eV.", "As the Fermi level rises through the gap, the defect's charge goes from +2 to +1, then 0, then −1, then −3. (+2/+1) lies 0.91 eV above the valence-band top and 5.04 eV below the conduction-band bottom. (+1/0) lies 1.58 eV above the valence-band top and 4.37 eV below the conduction-band bottom. (0/−1) lies 1.79 eV above the valence-band top and 4.16 eV below the conduction-band bottom. (−1/−3) lies 2.03 eV above the valence-band top and 3.92 eV below the conduction-band bottom. It takes more than one electron at once (negative U), and there the charge −2 lies 0.55 eV higher.", "Counting from the valence-band top, the study from r²SCAN's energies, in the same gap, has (+2/+1) at 1.02 eV; (+1/0) at 1.61 eV; (0/−2) unsettled at 1.71 eV; (−2/−3) at 2.31 eV. That study's energy at a charge of −2 isn't plain r²SCAN's, whose self-interaction tends to spread a carrier. The trapped hole's energy is taken from its orbital, as calculated in the same structure without that carrier.", "At a charge of −3, its 5 nearest O (at first 2.19 to 2.47 Å away) move by up to 0.3 Å outwards and 0.1 Å inwards. At a charge of −1, its 5 nearest O (at first 2.19 to 2.47 Å away) move by up to 0.2 Å outwards and 0.3 Å inwards, and two O have formed a bond of 1.47 Å. At a charge of 0, with one unpaired electron and 92% of the atoms' spin on two O, one O atom nearby moves 1.2 Å towards the site, and then has 1 O at 1.33 Å. At a charge of +1, one O atom nearby moves 2.5 Å, into the empty site, and then has 2 O at 1.42 to 1.49 Å. At a charge of +2, with one unpaired electron and 93% of the atoms' spin on three O, one O atom nearby moves 2.5 Å, into the empty site, and then has 2 O at 1.36 Å.", "At a charge of +2, HSE06 leaves a force of 1.4 eV/Å, net of any in the perfect cell, on an atom, so that state might gain up to some tenths of an eV by relaxing. With self-interaction taken out, the study in r²SCAN traps a hole 2.31 eV from the valence-band top, at a charge of −2. Methods can differ by half an eV or more on such a carrier, even on one structure.", "The charge 0 is stable by only 0.10 eV, which is within this method's error, so it may not be stable at all. In the study in r²SCAN, the last hole at a charge of +2 is bound hardly more deeply, if at all, than one that traps itself in the perfect crystal, which gains 0.90 eV with its self-interaction avoided. So it may belong or pass to the host, and that charge may not be stable. In such a compound of Bi, HSE06's gap may be too wide as well as too narrow, and the levels' depths err with it.", "The remaining notes are on the crystal's structure and ground state.", "Without spin–orbit coupling, a wide gap in r²SCAN of an oxide of Bi is typically within about 10% of the measured edge of absorption."]}, "run_times": {"this_property": ["Our DFT code, r²SCAN single point (24 atoms, 4×4×4 k-mesh): 18 s on 4 vCPUs (AMD EPYC).", "Our DFT code, HSE06 single point with band energies (24 atoms, 3×3×3 k-mesh, bands at 4 k-points): 93 s on 16 vCPUs (AMD EPYC).", "Our DFT code, r²SCAN single point with band energies (24 atoms, 96 k-points, bands at 4 k-points): 23 s on 4 vCPUs (AMD EPYC).", "Our DFT code, r²SCAN DFPT Γ-point phonons, permittivity and Born charges with their ground state (24 atoms, 4×4×4 k-mesh, further k-points of its own for the field's response): 48 s on 16 vCPUs (AMD EPYC).", "pydefect, finite-size charge corrections, 88 runs: 2 to 6 s each on 4 vCPUs, summing to 3.5 min.", "Its runs, timed or not, include those on the perfect crystal, and the semilocal search for the defect's structures."]}}